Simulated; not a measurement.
{"formula": "MgSiAsP", "space_group": "I2_12_12_1", "property": "point defect", "of": {"defect": "O on As's site"}, "method": {"name": "HSE06 supercell at one k-point, with the atoms held where r²SCAN left them after a search in PBEsol, and corrected for its size", "program": "VASP 6.6.1, with our DFT code for the band gap and the permittivities, and pydefect 0.10.1 for the correction"}, "notes": ["Charges from +1 to −1 were calculated, in a supercell of 48 atoms whose images lie 10.6 Å apart. There, at one mean-value k-point, away from Γ, VASP relaxed twelve defect structures with PBEsol, and then, with r²SCAN, the best at each charge that the defect held. A relaxation stops, often at its first step in the second functional, once it is predicted to gain under 4 meV more in the first or 8 meV in the second, and that gain is counted. One that runs out of steps may have up to 50 meV left. The size correction (after Kumagai and Oba) uses a static permittivity of 10.3 to 10.7 by axis.", "Only the nearest neighbours are listed, so longer bonds may be left out.", "The remaining notes are on the crystal's structure and ground state.", "The gap in r²SCAN is typically 20 to 30% too narrow, by our tests."], "caution": "Some of these results are doubtful; see the notes after them.", "values": {"host_band_gap_eV": 1.89, "stable_charges": [1, 0, -1], "transition_levels": [{"charges": "+1/0", "above_valence_band_eV": 1.03, "below_conduction_band_eV": 0.87}, {"charges": "0/-1", "above_valence_band_eV": 1.26, "below_conduction_band_eV": 0.63}]}, "structure": {"cell": {"a": 5.78, "b": 5.853, "c": 10.44}, "sites": [["Mg", "4c", 0, 0.25, 0.1172], ["Si", "4c", 0, 0.25, 0.621], ["As", "4a", 0.2838, 0, 0.25], ["P", "4b", 0.25, 0.5452, 0]], "relaxed_in": "r²SCAN", "starting_structure": "a calculated one, made by putting other elements into a structure from the Materials Project or the Crystallography Open Database and relaxing it with the learned potential PET-OMat"}, "ground_state": {"method": "r²SCAN", "program": "our DFT code", "energy_above_hull_meV_per_atom": 5, "magnetic_order": "none"}, "notes_on_the_results": {"notes": ["VASP then ran HSE06 on three of the defect's structures and on the perfect cell, with the atoms held. Those are the states that were stable in r²SCAN or might become so, and the hybrid hasn't tested any other charge. The valence-band top is the perfect cell's highest level, moved by r²SCAN's step from its k-point to the true top, and the gap of 1.9 eV is HSE06's by our DFT code.", "As the Fermi level rises through the gap, the defect's charge goes from +1 to 0, then −1. (+1/0) lies 1.03 eV above the valence-band top and 0.87 eV below the conduction-band bottom. (0/−1) lies 1.26 eV above the valence-band top and 0.63 eV below the conduction-band bottom.", "Counting from the valence-band top, the study from r²SCAN's energies, in the same gap, has (+1/0) at 0.99 eV; (0/−1) at 1.30 eV.", "At a charge of +1, it has 1 Si at 1.68 Å and 2 Mg at 2.06 Å, where As had 2 Si at 2.35 Å and 2 Mg at 2.60 Å (of which 1 Si is now 3.53 Å away), and lies 0.6 Å off the site. At a charge of 0, with one unpaired electron and 52% of the atoms' spin on one Si, it has 1 Si at 1.68 Å and 2 Mg at 2.05 Å, where As had 2 Si at 2.35 Å and 2 Mg at 2.60 Å (of which 1 Si is now 3.25 Å away), and lies 0.7 Å off the site. At a charge of −1, it has 1 Si at 1.66 Å and 2 Mg at 2.04 Å, where As had 2 Si at 2.35 Å and 2 Mg at 2.60 Å (of which 1 Si is now 3.13 Å away), and lies 0.9 Å off the site, and one Mg atom has moved 1.0 Å towards the defect's site.", "The charge 0 is stable by only 0.11 eV, which is within this method's error, so it may not be stable at all."], "on_the_method": {"known_error": "Twenty donors' levels were 0.13 eV from measured ones on average, but the eight deeper than 0.1 eV were 0.3 off and the worst 1.2."}}, "run_times": {"this_property": ["Our DFT code, r²SCAN single point (8 atoms, 72 k-points): 10 s on 4 vCPUs (AMD EPYC).", "Our DFT code, HSE06 single point with band energies (8 atoms, 4×4×4 k-mesh, bands at 3 k-points): 42 s on 16 vCPUs (AMD EPYC).", "Our DFT code, r²SCAN single point with band energies (8 atoms, 5×5×5 k-mesh, bands at 4 k-points): 11 s on 4 vCPUs (AMD EPYC).", "Our DFT code, r²SCAN DFPT Γ-point phonons, permittivity and Born charges with their ground state (8 atoms, 96 k-points, further k-points of its own for the field's response): 31 s on 16 vCPUs (AMD EPYC).", "pydefect, finite-size charge corrections, 12 runs: 2 to 3 s each on 4 vCPUs (AMD EPYC), summing to 27 s.", "Its runs, timed or not, include those on the perfect crystal, and the semilocal search for the defect's structures."]}}